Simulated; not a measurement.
{"what": "The least recoil energy that knocks SiH₃ off a surface, as in sputtering and in the ion step of plasma atomic layer etching", "surface": "Si(111), with one H on each top Si atom, then modified (added HCl: 4 in the cell, or 3.5 per nm²)", "kick": "It's given to the group SiH₃, led by its Si, along the outward normal. All its atoms get the same velocity, whereas a real collision usually hits one. Of a recoil of the Si alone, only 90% would be the motion of the group as a whole, so its threshold could be quite different.", "series": "Other records change the material, its ending, the modifier, its coverage, the kicked atoms or the angle.", "method": "Born–Oppenheimer molecular dynamics in plane-wave PAW DFT, with r²SCAN in VASP, a cutoff of 400 eV and no dipole correction. It has a shifted 2×2 mesh, Gaussian smearing of 0.08 eV, whose free energy it follows, and the PAW files Cl, H and Si.", "search": "The kicked atoms are given one common velocity, and the rest start still, at 0 K. Velocity Verlet moves them on VASP's forces, with no thermostat and a time step that keeps each move under about 0.1 Å. As bonds stretch, the electrons are solved again from spin-polarised starts, and a lower state is taken. A trial near the threshold then goes back to about where that state became the lower. The energy that it still gains is added to the outward motion of the kicked atoms and their ligands. A trial ends once the leading atom has turned back, or has come clear, with whatever it carries, by 2.5 Å more than the covalent radii's sum and at least 4 Å, or by 0.8 Å less once it's over the whole slab and pulled by under 0.2 eV/Å. One that does neither in 1.6 ps or 700 steps, or that nears the slab's next image, counts as not leaving. One that is clear counts as leaving if it has energy to spare. That is its kinetic energy along the normal, less the binding that remains and the numerical drift of the total energy, of which a hot molecule, or one with atoms that weren't kicked, is charged only its rise's share. The binding comes from the slab and the fragment calculated apart, each neutral and as it stands. Kicks are tried until one that takes it off and one that doesn't lie within 6%. That assumes that a stronger kick never does less, which can fail where the atom runs into others or can take them with it. Where that seemed likely, a weaker kick was tried too.", "limits": "This is one site and one direction, and counts only the first flight. What leaves is taken to be neutral, and the electrons stay in their lowest state that was found. Their total spin is free to change, which a real flight may be too quick for, and would then cost more. There are no vibrations, which would spread the threshold, and no spin–orbit coupling, which would lower it for a heavy open-shell atom. It isn't the ion energy at which sputtering begins, since an ion passes on only part of its energy, and that has to be turned outwards.", "check_against_measurements": "Three thresholds in r²SCAN were checked against electron-beam damage. A threshold's largest part is the energy to free an atom, which was checked by 24 elements' cohesive energies, without zero-point or spin–orbit terms. In r²SCAN those are a mean of 0.36 eV (6%) off, and the differences between elements 0.51 eV (25%), of which 94% have the right sign. The three thresholds meet the marks that were set beforehand, but those differences miss theirs, of 20%, so a comparison between elemental solids is rough. Si's own cohesive energy is 4.67 eV, 0.2% over its sublimation enthalpy at 298 K (CODATA, 1989). Its bonds to other elements weren't checked.", "slab": "Cl₄H₂₂Si₅₄, over 115 Å². The slab was cut from the bulk crystal, with 3 bilayers and an H-capped back. The lowest bilayer and its H are held. The modified layer is the lowest, in r²SCAN+rVV10 in our DFT code, of those that learned potentials proposed after 6,806 trial structures. A plasma leaves a layer that is less ordered, and often thicker. Its lattice is r²SCAN+rVV10's, from our DFT code. Its free atoms were relaxed in r²SCAN in VASP, to a largest force of 0.04 eV/Å.", "threshold_in_r²SCAN": {"eV": 3.88, "between_eV": [3.777, 3.985], "found": "as the middle of those two kicks, to within 2.7%", "the_Si_leaves_just_above_it_as": "SiH₃", "ratio_to_the_frozen_removal_energy": 1.28}, "the_kicked_atoms": {"about": "In r²SCAN, before the kick. Bonds are judged by distance, up to 1.25 times the covalent radii's sum, but none is counted between a compound's cations, and only one for an H on a non-metal. Bader's charges scatter by about 0.1 e between like atoms, and divide a bond between the host's own atoms unreliably.", "kicked_mass_Da": 31.1, "depth_of_the_Si_under_the_highest_atom_Å": 0.89, "bonds_to_the_rest_Å": {"Si–Si": [2.35]}, "bonds_within_the_group_Å": {"Si–H": [1.48, 1.48, 1.48]}, "Bader_charges_e": {"the_kicked_Si": 1.97, "the_whole_group": 0.11, "mean_of_the_atoms_that_hold_it": {"Si": 0.51}}, "the_slab's_gap_on_these_k_points_eV": 1.58}, "frozen_removal_energy": {"about": "The energy to take the kicked atoms far away with every atom frozen, theirs and the slab's, as single points on the r²SCAN structure. The slab and the free atoms are each neutral, and each the lowest that a few starting spins led to. The other methods start from r²SCAN's electronic states, and only rVV10 has long-range dispersion. Nothing relaxes, so it's more than a desorption energy.", "eV": {"r²SCAN": 3.02, "r²SCAN+rVV10": 3.19, "PBEsol": 3.19, "RPBE": 2.7, "HSE06": 3.04}, "the_methods": "agree that it costs energy", "spread_eV": 0.49, "spread_%_of_r²SCAN's": 16.1, "moments_in_r²SCAN_μB": {"free SiH₃": 1, "the slab that is left": 1.0}}, "trials_in_r²SCAN": [{"kick_eV": 3.777, "outcome": "the Si turned back", "after_fs": 138, "steps_calculated": 64, "highest_rise_of_the_group's_centre_Å": 2.3, "gained_by_changes_of_spin_state_eV": 0.03, "drift_of_the_total_energy_%_of_the_kick": 0.9}, {"kick_eV": 3.985, "outcome": "SiH₃ leaves", "after_fs": 116, "steps_calculated": 60, "highest_rise_of_the_group's_centre_Å": 2.79, "kinetic_energy_along_the_normal_eV": 0.18, "binding_that_remains_eV": 0.11, "spare_eV": 0.03, "gained_by_changes_of_spin_state_eV": 0.04, "drift_of_the_total_energy_%_of_the_kick": 1.1}, {"kick_eV": 4.532, "outcome": "SiH₃ leaves", "after_fs": 77, "steps_calculated": 39, "highest_rise_of_the_group's_centre_Å": 2.7, "kinetic_energy_along_the_normal_eV": 1.0, "binding_that_remains_eV": 0.11, "spare_eV": 0.84, "gained_by_changes_of_spin_state_eV": 0.02, "drift_of_the_total_energy_%_of_the_kick": 1.0}], "the_slowest_flight_that_left": {"about": "In r²SCAN, after the kick of 3.985 eV. The rise, the kinetic energy and the pull are along the normal, for the centre of mass of the kicked atoms with any ligands that hung on them, less any that have broken away. Their moment is that within the PAW spheres, which hold only part of it.", "columns": ["fs", "rise_Å", "kinetic_energy_eV", "the_cell's_potential_energy_eV", "pull_back_eV_per_Å", "moment_μB"], "rows": [[10.48, 0.5, 3.3, 0.67, 2.06, 0.0], [23.16, 1.02, 2.2, 1.6, 2.02, 0.0], [38.56, 1.52, 1.28, 2.34, 1.69, 0.0], [60.56, 2.03, 0.58, 2.99, 0.96, 0.22], [91.36, 2.51, 0.26, 3.57, 0.41, 0.28]], "hardest_pull_eV_per_Å": 2.13, "at_a_rise_of_Å": 0.77, "as_SiH₃_comes_clear": {"angle_from_the_normal_deg": 6, "kinetic_energy_of_its_sideways_motion_eV": 0.0, "kinetic_energy_of_its_rotation_and_vibration_eV": 0.0, "kinetic_energy_of_the_slab_eV": 0.21, "largest_move_of_an_atom_of_the_slab_Å": 1.64}}, "tests_of_the_method": {"The frozen removal energy in r²SCAN on a Γ-centred 3×3 mesh": {"eV": 3.02, "difference_eV": 0.0, "difference_%": 0.0}}, "structure": {"about": "In Å, with atoms counted from 0.", "cell": [[11.531, 0.0, 0.0], [-5.766, 9.986, 0.0], [0.0, 0.0, 26.0]], "symbols": ["Si", "Si", "Si", "Si", "Si", "Si", "Si", "Si", "Si", "Si", "Si", "Si", "Si", "Si", "Si", "Si", "Si", "Si", "H", "H", "H", "H", "H", "H", "H", "H", "H", "Si", "Si", "Si", "Si", "Si", "Si", "Si", "Si", "Si", "Si", "Si", "Si", "Si", "Si", "Si", "Si", "Si", "Si", "Si", "Si", "Si", "Si", "Si", "Si", "Si", "Si", "Si", "Si", "Si", "Si", "Si", "Si", "Si", "Si", "Si", "Si", "H", "H", "Cl", "H", "H", "Cl", "Cl", "H", "Cl", "H", "H", "H", "H", "H", "H", "H", "H"], "positions": [[1.922, 7.767, 3.496], [5.766, 1.11, 3.496], [3.844, 4.438, 3.496], [5.766, 7.767, 3.496], [9.609, 1.11, 3.496], [7.687, 4.438, 3.496], [-1.922, 7.767, 3.496], [1.922, 1.11, 3.496], [0.0, 4.438, 3.496], [0.0, 6.658, 4.28], [3.844, 0.0, 4.28], [1.922, 3.329, 4.28], [3.844, 6.658, 4.28], [7.687, 0.0, 4.28], [5.766, 3.329, 4.28], [-3.844, 6.658, 4.28], [0.0, 0.0, 4.28], [-1.922, 3.329, 4.28], [1.922, 7.767, 2.0], [5.766, 1.11, 2.0], [3.844, 4.438, 2.0], [5.766, 7.767, 2.0], [9.609, 1.11, 2.0], [7.687, 4.438, 2.0], [-1.922, 7.767, 2.0], [1.922, 1.11, 2.0], [0.0, 4.438, 2.0], [3.828, 6.651, 6.627], [7.695, 0.006, 6.635], [5.754, 3.332, 6.634], [-3.845, 6.665, 6.634], [-5.766, 9.967, 6.612], [-1.919, 3.338, 6.619], [-0.007, 6.67, 6.625], [3.854, 0.008, 6.642], [1.928, 3.315, 6.638], [1.898, 5.537, 7.401], [0.012, 8.887, 7.435], [3.849, 2.216, 7.478], [5.757, 5.554, 7.409], [3.849, 8.867, 7.415], [7.69, 2.239, 7.393], [-1.919, 5.552, 7.408], [-3.839, 8.891, 7.42], [-0.005, 2.194, 7.361], [5.751, 5.561, 9.76], [3.898, 8.806, 9.76], [7.708, 2.336, 9.729], [-1.929, 5.589, 9.751], [-3.836, 8.88, 9.77], [-0.137, 5.002, 13.074], [1.87, 5.538, 9.746], [0.038, 8.887, 9.796], [3.884, 2.213, 9.87], [3.806, 4.477, 10.517], [1.959, 7.748, 10.534], [5.877, 1.133, 10.561], [7.673, 4.513, 10.532], [5.801, 7.743, 10.55], [6.353, 0.977, 12.862], [-0.056, 4.635, 10.756], [-1.918, 7.784, 10.508], [2.189, 0.931, 10.877], [-0.009, 2.137, 8.847], [9.76, 0.203, 10.274], [3.653, 4.691, 12.582], [7.676, 4.5, 12.022], [-1.973, 7.724, 11.995], [5.997, 2.652, 13.961], [8.366, 0.605, 13.026], [2.706, 0.584, 12.231], [5.382, -0.569, 13.779], [-0.159, 3.171, 10.565], [8.991, 1.782, 10.212], [1.964, 7.705, 12.02], [0.614, 3.926, 13.762], [0.918, 1.664, 11.059], [5.798, 7.737, 12.042], [0.425, 6.32, 13.445], [-1.558, 4.95, 13.501]], "held_atoms": [0, 1, 2, 3, 4, 5, 6, 7, 8, 9, 10, 11, 12, 13, 14, 15, 16, 17, 18, 19, 20, 21, 22, 23, 24, 25, 26], "kicked_atoms": [50, 75, 78, 79], "direction_of_the_kick": [0, 0, 1], "moves_of_over_0.2_Å_by_the_end_of_the_trial_at_3.985_eV": {"Si 36": [-0.08, -0.03, 0.24], "Si 42": [0.08, -0.04, 0.24], "Si 48": [0.1, -0.09, 0.33], "Si 50": [0.09, -0.07, 2.8], "Si 51": [-0.13, -0.05, 0.29], "Si 60": [0.04, 0.39, 0.74], "H 70": [-0.2, 0.11, -0.02], "H 72": [0.14, 0.5, 1.56], "H 75": [-0.03, -0.33, 2.14], "H 76": [-0.06, 0.07, -0.24], "H 78": [0.28, -0.39, 3.22], "H 79": [0.09, -0.08, 2.79]}}, "run_times": ["r²SCAN relaxation in VASP (80 atoms): 433 s on 32 vCPUs (AMD EPYC).", "single point in VASP (r²SCAN), 6 runs (76 to 80 atoms): 114 to 401 s each on 32 vCPUs (AMD EPYC, Intel Xeon).", "single points of a free atom or molecule in VASP, in several spin states (r²SCAN), 3 runs (4 atoms): 56 to 95 s each on 16 vCPUs (AMD EPYC, Intel Xeon).", "a leg of a r²SCAN trajectory in VASP, 3 runs (80 atoms): 3,276 to 3,875 s each on 32 vCPUs (AMD EPYC).", "single points in VASP (r²SCAN, r²SCAN+rVV10, PBEsol, RPBE), 2 runs (76 to 80 atoms): 117 to 208 s each on 32 vCPUs (AMD EPYC).", "single points of a free atom or molecule in VASP, in several spin states (r²SCAN, r²SCAN+rVV10, PBEsol, RPBE) (4 atoms): 78 s on 16 vCPUs (AMD EPYC).", "r²SCAN single point in VASP, with Bader's charges by critic2 (80 atoms): 98 s on 32 vCPUs (Intel Xeon).", "single points in VASP (r²SCAN, HSE06), 2 runs (76 to 80 atoms): 904 to 1,511 s each on 32 vCPUs (AMD EPYC, Intel Xeon).", "single points of a free atom or molecule in VASP, in several spin states (r²SCAN, HSE06) (4 atoms): 69 s on 16 vCPUs (AMD EPYC)."]}